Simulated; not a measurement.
{"formula": "Si2SeS3", "space_group": "Cm", "property": "point defect", "of": {"defect": "N on S's site", "site": ["S", "2a", 0.6164, 0, 0.3186]}, "method": {"name": "HSE06 supercell at one k-point, with the atoms held where r²SCAN+rVV10 left them after a search in PBEsol, and corrected for its size", "program": "VASP 6.6.1, with our DFT code for the band gap and the permittivities, and pydefect 0.10.1 for the correction", "known_error": "Only two deep acceptors' levels were checked, which were 0.06 and 0.13 eV deeper than measured; it binds localised holes less deeply than our study in r²SCAN, by up to 2 eV in the widest gaps."}, "notes": ["Only the nearest neighbours are listed, so longer bonds may be left out.", "The remaining notes are on the crystal's structure and ground state.", "The gap in r²SCAN+rVV10 is typically 20 to 30% too narrow, by our tests."], "caution": "Some of these results are doubtful; see the notes after them.", "structure": {"cell": {"a": 11.173, "b": 5.597, "c": 5.618, "beta": 119.97}, "sites": [["Si", "4b", 0, 0.2472, 0], ["Se", "2a", 0.3722, 0, 0.6461], ["S", "2a", 0.1181, 0, 0.9115], ["S", "2a", 0.6164, 0, 0.3186], ["S", "2a", 0.8865, 0, 0.1012]], "relaxed_in": "r²SCAN+rVV10", "starting_structure": "a calculated one from the Open Quantum Materials Database"}, "values": {"host_band_gap_eV": 3.49, "stable_charges": [0, -1], "further_charges_may_be_stable": true, "transition_levels": [{"charges": "0/-1", "above_valence_band_eV": 1.16, "below_conduction_band_eV": 2.33}]}, "ground_state": {"method": "r²SCAN+rVV10", "program": "our DFT code", "energy_above_hull_meV_per_atom": 13, "magnetic_order": "none"}, "notes_on_the_results": {"notes": ["Charges from +1 to −1 were calculated, in a supercell of 48 atoms whose images lie 11.2 Å apart. There, at one mean-value k-point, away from Γ, VASP relaxed eleven defect structures with PBEsol, and then, with r²SCAN+rVV10, the best at each charge that the defect held. A relaxation stops, often at its first step in the second functional, once it is predicted to gain under 4 meV more in the first or 8 meV in the second, and that gain is counted. One that runs out of steps may have up to 50 meV left. The size correction (after Kumagai and Oba) uses a static permittivity of 3.7 to 8.0 by axis. Of three sites it is on the one that is lowest at a charge of −1, by 0.04 and 0.08 eV in PBEsol. Its other charges were started only there, and on another site its levels may differ.", "VASP then ran HSE06 on two of the defect's structures and on the perfect cell, with the atoms held. Those are the states that were stable in r²SCAN or might become so, and the hybrid hasn't tested any other charge. The valence-band top is the perfect cell's highest level, moved by r²SCAN's step from its k-point to the true top, and the gap of 3.5 eV is HSE06's by our DFT code.", "As the Fermi level rises through the gap, the defect's charge goes from 0 to −1. (0/−1) lies 1.16 eV above the valence-band top and 2.33 eV below the conduction-band bottom. No positive state was found to be stable in the gap (but no starting structure put a second hole into the first one's distortion).", "Counting from the valence-band top, the study from r²SCAN+rVV10's energies, in the same gap, has (0/−1) at 1.62 eV. That study's energy at a charge of 0 isn't plain r²SCAN's, whose self-interaction tends to spread a carrier. The trapped hole's energy is taken from its orbital, as calculated in the same structure without that carrier.", "At a charge of −1, it has 2 Si at 1.68 Å, where S had 2 Si at 2.14 Å, and lies 0.5 Å off the site. At a charge of 0, with one unpaired electron and 95% of the atoms' spin on one N and one Se, it has 2 Si at 1.70 Å, where S had 2 Si at 2.14 Å, and lies 0.7 Å off the site.", "With self-interaction taken out, the study in r²SCAN traps a hole 1.62 eV from the valence-band top, at a charge of 0. Methods can differ by half an eV or more on such a carrier, even on one structure.", "HSE06 often makes so wide a gap too narrow, by a few tenths of an eV or, in the widest, by over 2 eV, so levels may lie further from one edge or both than is given, and one just inside the true gap may be missed."]}, "run_times": {"this_property": ["Our DFT code, r²SCAN single point, 2 runs (6 atoms): 8 s (4×4×4 k-mesh) and 14 s (245 k-points) on 4 vCPUs (AMD EPYC).", "Our DFT code, r²SCAN single point with band energies, 4 runs (6 atoms): from 8 s (4×4×4 k-mesh, bands at 10 k-points) to 18 s (4×4×4 k-mesh, bands at 132 k-points) on 4 vCPUs (AMD EPYC), summing to 46 s.", "Our DFT code, HSE06 single point with band energies (6 atoms, 4×4×4 k-mesh, bands at 2 k-points): 34 s on 16 vCPUs (AMD EPYC).", "Our DFT code, r²SCAN DFPT Γ-point phonons, permittivity and Born charges with their ground state (6 atoms, 4×4×4 k-mesh, further k-points of its own for the field's response): 16 s on 16 vCPUs (AMD EPYC).", "pydefect, finite-size charge corrections, 20 runs: 2 to 4 s each on 4 vCPUs, summing to 48 s.", "Its runs, timed or not, include those on the perfect crystal, and the semilocal search for the defect's structures."]}}